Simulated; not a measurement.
{"formula": "Ag2Te", "space_group": "P-3m1", "property": "band gap", "method": {"name": "HSE06, without phonons or spin–orbit coupling, but for the values that name the coupling", "program": "dft", "known_error": "In our tests on 80 compounds of Cu or Ag, HSE06 missed the measured gap by 0.35 eV on average, and was usually too narrow."}, "notes": ["The change that spin–orbit coupling makes to the gap is from HSE06 made self-consistent with it."], "caution": "Some of these results are doubtful; see the notes after them.", "structure": {"cell": {"a": 4.694, "c": 7.403}, "sites": [["Ag", "2c", 0, 0, 0.2078], ["Ag", "2d", "1/3", "2/3", 0.0799], ["Te", "2d", "1/3", "2/3", 0.6963]], "relaxed_in": "r²SCAN+rVV10", "starting_structure": "a calculated one from the Alexandria database"}, "values": {"band_gap_eV": 0.49, "gap_type": "direct", "valence_top_at": "Γ", "conduction_bottom_at": "Γ", "least_direct_gap_eV": 0.49, "band_gap_with_spin_orbit_eV": 0.29, "least_direct_gap_with_spin_orbit_eV": 0.29}, "measured": ["Measured on Ag2Te (α, monoclinic, P21/c): band gap 0.1 eV.", "Measured on Ag2Te (P21/c): band gap 0.02 eV."], "ground_state": {"method": "r²SCAN+rVV10", "program": "dft", "energy_above_hull_meV_per_atom": 15, "band_gap_eV": 0.11, "band_gap_with_spin_orbit_eV": 0.0, "magnetic_order": "none"}, "notes_on_the_results": {"notes": ["In so narrow a gap the coupling may have inverted the bands, which this calculation doesn't check.", "The remaining notes are on the crystal's structure and ground state.", "The crystal's relaxation began in space group C2/m with 6 atoms in the primitive cell, and ended within 0.03 Å of the higher symmetry of space group P-3m1.", "The crystal lies 15 meV per atom above another structure of this formula, a measured one (COD 2001429) in space group P2_1/c."]}, "run_times": {"this_property": ["HSE06 single point with band energies, 2 runs (6 atoms, 108 k-points): 19 s (bands at 3 k-points) and 28 s (bands at 6 k-points) on 16 vCPUs (AMD EPYC).", "HSE06 single point (6 atoms, 108 k-points): 14 s on 16 vCPUs (AMD EPYC).", "HSE06+SOC single point with band energies, 3 runs (6 atoms, 108 k-points): from 2.5 min (bands at 1 k-point) to 3.7 min (bands at 6 k-points) on 16 vCPUs (AMD EPYC), summing to 9.3 min.", "Together these used 2.8 vCPU-hours."]}}